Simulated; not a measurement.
{"formula": "Ge3TeSe2", "space_group": "P3m1", "property": "point defect", "of": {"defect": "Se on Te's site"}, "method": {"name": "HSE06 supercell at one k-point, with the atoms held where r²SCAN+rVV10 left them after a search in PBEsol, and corrected for its size", "program": "VASP 6.6.1, with our DFT code for the band gap and the permittivities, and pydefect 0.10.1 for the correction"}, "notes": ["Charges from +2 to −2 were calculated, in a supercell of 54 atoms whose images lie 12.0 Å apart. There, at one mean-value k-point, away from Γ, VASP relaxed 15 defect structures with PBEsol, and then, with r²SCAN+rVV10, the best at each charge that the defect held. A relaxation stops, often at its first step in the second functional, once it is predicted to gain under 4 meV more in the first or 8 meV in the second, and that gain is counted. One that runs out of steps may have up to 50 meV left. The size correction (after Kumagai and Oba) uses a static permittivity of 35 to 99 by axis.", "An electron that might trap itself beside it wasn't sought. Only the nearest neighbours are listed, so longer bonds may be left out.", "The remaining notes are on the crystal's structure and ground state.", "Without spin–orbit coupling, a narrow gap in r²SCAN+rVV10 of a compound of Sb, Te, Hg or Tl can be too wide as well as too narrow.", "With spin–orbit coupling a gap in r²SCAN+rVV10 is usually too narrow, so it needn't be nearer the real one than the gap without."], "structure": {"cell": {"a": 4.007, "c": 10.456}, "sites": [["Ge", "1a", 0, 0, 0], ["Ge", "1b", "1/3", "2/3", 0.323], ["Ge", "1c", "2/3", "1/3", 0.6801], ["Te", "1a", 0, 0, 0.4702], ["Se", "1b", "1/3", "2/3", 0.8038], ["Se", "1c", "2/3", "1/3", 0.1246]], "relaxed_in": "r²SCAN+rVV10", "starting_structure": "a calculated one from the Open Quantum Materials Database"}, "values": {"host_band_gap_eV": 0.69, "stable_charges": [0], "transition_levels": []}, "ground_state": {"method": "r²SCAN+rVV10", "program": "our DFT code", "energy_above_hull_meV_per_atom": 55, "magnetic_order": "none"}, "notes_on_the_results": {"notes": ["VASP then ran HSE06 on one of the defect's structures and on the perfect cell, with the atoms held. Those are the states that were stable in r²SCAN or might become so, and the hybrid hasn't tested any other charge. The valence-band top is the perfect cell's highest level, moved by r²SCAN's step from its k-point to the true top, and the gap of 0.7 eV is HSE06's by our DFT code. These values leave out spin–orbit coupling, which narrows the ground state's gap by 0.12 eV.", "The defect is neutral at every Fermi level, with no level found in the gap. No positive state was found to be stable in the gap. No negative state was found to be stable in the gap.", "Counting from the valence-band top, the study from r²SCAN+rVV10's energies, in the same gap, has no level in the gap.", "At a charge of 0, it has 6 Ge at 2.58 to 3.27 Å, where Te had 6 Ge at 2.78 to 3.19 Å."], "on_the_method": {"known_error": "This sort of defect wasn't checked systematically, but donors' levels deeper than 0.1 eV were 0.3 eV from measured ones on average, and anion vacancies' 0.5 eV."}}, "run_times": {"this_property": ["Our DFT code, r²SCAN single point, 2 runs (6 atoms): 5 s (72 k-points) and 8 s (243 k-points) on 4 vCPUs.", "Our DFT code, r²SCAN single point with band energies (6 atoms, 192 k-points, bands at 124 k-points): 11 s on 16 vCPUs (Intel Xeon).", "Our DFT code, r²SCAN single point with band energies, 2 runs (6 atoms, 192 k-points): 6 s (bands at 15 k-points) and 14 s (bands at 39 k-points) on 4 vCPUs.", "Our DFT code, HSE06 single point with band energies, 2 runs (6 atoms, 144 k-points): 58 s (bands at 1 k-point) and 1.9 min (bands at 5 k-points) on 16 vCPUs.", "Our DFT code, r²SCAN single point with band energies (6 atoms, 144 k-points, bands at 4 k-points): 9 s on 4 vCPUs (Intel Xeon Platinum 8488C).", "Our DFT code, r²SCAN DFPT Γ-point phonons, permittivity and Born charges with their ground state (6 atoms, 243 k-points, 1,125-point k-mesh for the density and further k-points of its own for the field's response): 12 min on 4 vCPUs (Intel Xeon Platinum 8488C).", "pydefect, finite-size charge corrections, 12 runs: 2 to 3 s each on 4 vCPUs (AMD EPYC), summing to 35 s.", "Its runs, timed or not, include those on the perfect crystal, and the semilocal search for the defect's structures."]}}